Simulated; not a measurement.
{"formula": "Sc3MgCo", "space_group": "P2_1/m", "property": "magnetic ground state among collinear orders", "method": {"name": "r²SCAN", "program": "dft", "known_error": "On metals of V to Ni other than oxides and halides in our tests, it told rightly whether a magnet has a net moment or is an antiferromagnet in 82 of 96, made strong magnets' net moments 14% too large on average, and gave moments to 13 of 22 that have no magnetic order. Its competing phases and elements may have used any of our builds. Put on one zero, their energies agreed within 0.13 meV per atom in nine of ten, but about one magnetic run in fifty ended in another state."}, "notes": ["The moments are spins alone, and a site's is that within a sphere whose radius is about 0.4 of its atom's shortest bond.", "A label such as Sc1 counts that element's sites, in the structure's order.", "The polarisation is averaged over about 0.1 eV.", "Moments that are too large can reverse the polarisation's sign, as they do in iron.", "r²SCAN puts the magnetic metals Cr, Fe and Co too low in energy beside many of their compounds, so one that has been made can seem unstable, most of all where that element is among its competing phases.", "In our tests r²SCAN made most magnetic metals' net moments too large, a few by over half. A weak moment can be several times too large, and even a large one may not be real."], "caution": "Some of these results are doubtful; see the notes after them.", "structure": {"cell": {"a": 8.211, "b": 3.326, "c": 8.83, "beta": 116.51}, "sites": [["Sc", "2e", 0.0207, 0.25, 0.1755], ["Sc", "2e", 0.6405, 0.25, 0.788], ["Sc", "2e", 0.7848, 0.25, 0.459], ["Mg", "2e", 0.3217, 0.25, 0.8869], ["Co", "2e", 0.3842, 0.25, 0.4392]], "relaxed_in": "r²SCAN", "starting_structure": "a calculated one from the Alexandria database"}, "values": {"magnetic_order": "ferromagnetic", "kind_of_order_is_decided_in_this_method": false, "net_moment_μB_per_formula_unit": 1.25, "magnetisation_T": 0.14, "site_moments_μB": {"Sc1": 0.22, "Sc3": -0.15, "Co": 1.17}, "spin_polarisation_at_fermi_level_percent": 37, "list_of_orders": [{"order": "spins opposed in none of the Co–Co pairs at 2.35 Å, all of the Co–Sc1 pairs at 2.90 Å, none of the Sc1–Sc1 pairs at 3.36 Å, none of the Co–Sc1 pairs at 5.93 Å and all of the Sc1–Sc1 pairs at 6.09 Å (0.3 μB on Sc)", "energy_meV_per_magnetic_atom": -3.6}, {"order": "parallel spins on Co (0.3 μB on Sc)", "energy_meV_per_magnetic_atom": 0}, {"order": "parallel spins", "energy_meV_per_magnetic_atom": 2.4}, {"order": "spins opposed in all of the Co–Co pairs at 2.35 Å, none of the Co–Sc1 pairs at 2.90 Å, all of the Sc1–Sc1 pairs at 3.36 Å, all of the Co–Sc1 pairs at 5.93 Å and all of the Sc1–Sc1 pairs at 6.09 Å (0.1 μB on Co)", "energy_meV_per_magnetic_atom": 55}]}, "ground_state": {"method": "r²SCAN", "program": "dft", "energy_above_hull_meV_per_atom": 136}, "notes_on_the_results": {"notes": ["By their coarse meshes of k-points, the list's energies can be several meV off.", "The magnetic order is undecided, since the lowest states are too close to rank with confidence. One of them has opposed spins and no net moment, and the values are for another.", "This is the lowest state found from 12 collinear starts. The list's distances and energies, per Co, are from rougher runs with fewer k-points, on the structure relaxed from parallel spins. With the two compared states relaxed and with the full k-points, the best other state lies 3.3 meV per Co higher. The list leaves out further states, from +3.1 up."]}}